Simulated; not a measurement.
{"formula": "Gd2(SO4)3", "space_group": "R-3c", "property": "refractive index and optical absorption", "method": {"name": "r²SCAN by independent particles, moved to HSE06's gap, without excitons, local fields, phonons or spin–orbit coupling", "program": "dft", "known_error": "We have no test on magnets, and in our tests on 54 other crystals with direct gaps over 1.2 eV, it missed the refractive index measured below the gap by 3% on average."}, "notes": ["In a magnet one shift for all transitions is crude, and those within an ion's own shell, which colour many such crystals, are missing. r²SCAN misplaces the f levels of Gd, so the transitions from or to them are unreliable.", "The onsets share the error of HSE06's gap. In our tests on 19 crystals other than halides to which it gave over 6 eV, HSE06 missed the measured gap, mostly an edge of absorption, by 0.65 eV on average, and was usually too narrow.", "The remaining notes are on the crystal's structure and ground state.", "The gap in r²SCAN is typically 20 to 30% too narrow, by our tests.", "r²SCAN can choose the wrong magnetic order, or give one to a crystal that really has none."], "caution": "The crystal's structure or ground state is in some doubt; see the notes after the results.", "values": {"refractive_index_at_long_wavelengths": 1.49, "electronic_permittivity": 2.22, "refractive_index_at_589_nm": 1.5, "birefringence_at_long_wavelengths": 0.003, "birefringence_at_589_nm": 0.004, "abbe_number": 85, "onset_of_direct_absorption_at_1_per_μm_eV": 7.69, "onset_above_band_gap_eV": 0.07, "onset_of_direct_absorption_at_10_per_μm_eV": 7.79, "direct_absorption_at_589_nm_per_μm": 0, "efficiency_of_an_ideal_solar_cell_0.5_μm_thick_by_direct_absorption_percent": 0.0}, "structure": {"cell": {"a": 9.343, "c": 23.934}, "sites": [["Gd", "12c", 0, 0, 0.1425], ["S", "18e", 0.2835, 0, 0.25], ["O", "36f", 0.0257, 0.2062, 0.2003], ["O", "36f", 0.032, 0.2187, 0.9086]], "relaxed_in": "r²SCAN", "starting_structure": "a guess, made by putting other elements into another crystal's structure, and relaxing or resizing it with learned potentials"}, "ground_state": {"method": "r²SCAN", "program": "dft", "energy_above_hull_meV_per_atom": 12, "magnetic_order": "ferromagnetic", "kind_of_order_is_decided_in_this_method": false}, "notes_on_the_results": {"notes": ["Every transition is moved up by 2.82 eV, which makes the least direct gap 7.63 eV, as in HSE06. That is also its band gap, to within 0.02 eV.", "The transition across r²SCAN's least direct gap, at Γ, is weak: its Kane energy 2|p|²/m is 0.10 eV, as a mean over polarisations. Several states lie at each end, and the Kane energy is summed over those at one end. The first transition at that point whose mean Kane energy is 1 eV or more lies 1.72 eV higher.", "Up to 15 eV, the mean ε₂, smoothed by 0.1 eV, has peaks of 0.46 at 7.9 eV, 1.6 at 9.9 eV and 3.5 at 13.5 eV.", "The remaining notes are on the crystal's structure and ground state.", "The crystal lies 12 meV per atom above another structure of this formula, one built by analogy with a form of Sm₂S₃O₁₂, in space group C2/c.", "The magnetic order is undecided, since the lowest states are too close to rank with confidence."]}, "run_times": {"this_property": ["HSE06 single point with band energies (34 atoms, 2×2×2 k-mesh, bands at 1 k-point, spin-polarised): 3.5 min on 16 vCPUs (Intel Xeon).", "r²SCAN single point with independent-particle optics (34 atoms, 4×4×4 k-mesh, 308 bands, k·p interpolation between the k-points, spin-polarised): 76 s on 16 vCPUs (Intel Xeon).", "r²SCAN single point with independent-particle optics (34 atoms, 4×4×4 k-mesh, 1 k-point for the optics, 120 empty bands, spin-polarised): 89 s on 16 vCPUs (Intel Xeon).", "Together these used 1.7 vCPU-hours."]}}